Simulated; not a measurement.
{"formula": "GeH4", "space_group": "P2_12_12_1", "property": "orbital make-up of the electronic states", "method": {"name": "r²SCAN+rVV10, with Löwdin's projections of the states", "program": "our DFT code", "known_error": "In our tests on 61 crystals, our DFT code and VASP agreed within 0.05 eV on a centre and 1 point on a share nine times in ten, but another choice of orbitals often changes a share by 10 to 60% of itself, and typically moves a centre by 0.1 eV, or by 0.3 for an early metal's d and 0.7 for a metal's p."}, "notes": ["Our DFT code projects the states on free atoms' orbitals, made orthogonal by Löwdin's method, and our own script averages over energy, so counts and shares are approximate.", "A shell's centre is the mean energy of the middle 80% of its filled states, over all its element's atoms, and its marks are the means around their 10% and 90% points. Its count includes its share of the bonds, so a formally empty shell has one too.", "Energies are from the valence-band top, and states are counted down to −12 eV, or −17 for Ge 4s and Ge 4p. A shell may have gaps between its marks, so its centre is a mean and needn't be a level. Weight in a distant band can pull a mark far out, and the centre too.", "The shares of the highest filled and the lowest empty state are means over any states that are degenerate with them. Those within 0.3 eV can differ, since a flatter band nearby can outweigh that state.", "The rest of the states lies in shells that aren't named, such as most elements' outer s, or in no orbital, as between the atoms.", "The remaining notes are on the crystal's structure and ground state.", "In a crystal of molecules, the gap in r²SCAN+rVV10 was typically 35 to 45% narrower than by G₀W₀ in our tests."], "values": {"filled_shells": {"Ge 4s": {"electrons_per_atom": 1.1, "centre_eV": -6.87, "lower_mark_eV": -7.3, "upper_mark_eV": -6.6}, "Ge 4p": {"electrons_per_atom": 2.6, "centre_eV": -0.85, "lower_mark_eV": -1.7, "upper_mark_eV": -0.2}, "H 1s": {"electrons_per_atom": 1.0, "centre_eV": -1.71, "lower_mark_eV": -6.9, "upper_mark_eV": -0.2}}, "shares_within_0.3_eV_of_the_valence_band_top_percent": {"H 1s": 58, "Ge 4p": 41, "the rest": 1}, "shares_within_0.3_eV_of_the_conduction_band_bottom_percent": {"H 1s": 50, "Ge 4s": 39, "Ge 4p": 2, "the rest": 10}, "shares_of_the_highest_filled_state_percent": {"H 1s": 61, "Ge 4p": 38, "the rest": 1}, "shares_of_the_lowest_empty_state_percent": {"H 1s": 50, "Ge 4s": 41, "the rest": 9}}, "structure": {"cell": {"a": 4.51, "b": 7.151, "c": 7.958}, "sites": [["Ge", "4a", 0.1519, 0.0098, 0.3519], ["H", "4a", 0.0348, 0.5496, 0.3037], ["H", "4a", 0.0445, 0.4255, 0.0123], ["H", "4a", 0.1018, 0.1265, 0.8069], ["H", "4a", 0.2134, 0.8082, 0.9153]], "relaxed_in": "r²SCAN+rVV10", "starting_structure": "a measured one, of the deuterated compound, from the Crystallography Open Database"}, "ground_state": {"method": "r²SCAN+rVV10", "program": "our DFT code", "energy_above_hull_meV_per_atom": 104, "magnetic_order": "none"}, "notes_on_the_results": {"notes": ["The remaining notes are on the crystal's structure and ground state.", "Its volume ends 6% smaller than in the measured structure from which it began. The calculation leaves out thermal and zero-point expansion."]}, "run_times": {"this_property": ["Our DFT code, r²SCAN+rVV10 single point with density of states (20 atoms, 96 k-points, 672-point k-mesh for the density of states): 22 s on 16 vCPUs (AMD EPYC)."]}}